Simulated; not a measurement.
{"formula": "ZrPd5In4", "space_group": "P4/mmm", "property": "electric field gradients and quadrupole couplings", "method": {"name": "r²SCAN", "program": "dft", "known_error": "In our tests on 74 crystals, 83 quadrupole couplings of various elements lay typically 10% from the measured ones, and within 25% four times in five, though small ones can be far off."}, "notes": ["Spin–orbit coupling is left out, which can move the gradients at and beside In. In our tests it moved some heavy elements' by next to nothing, and Bi's in Bi₂Se₃ by over half."], "caution": "Some of these results are doubtful; see the notes after them.", "values": {"sites": null}, "structure": {"cell": {"a": 3.346, "c": 15.925}, "sites": [["Zr", "1a", 0, 0, 0], ["Pd", "1d", 0.5, 0.5, 0.5], ["Pd", "2h", 0.5, 0.5, 0.0951], ["Pd", "2h", 0.5, 0.5, 0.3029], ["In", "2g", 0, 0, 0.201], ["In", "2g", 0, 0, 0.4003]], "relaxed_in": "r²SCAN", "starting_structure": "a calculated one from the Alexandria database"}, "ground_state": {"method": "r²SCAN", "program": "dft", "energy_above_hull_meV_per_atom": 68, "magnetic_order": "none"}, "notes_on_the_results": {"notes": ["The gradients are for atoms at rest. Vzz is the tensor's principal value of largest size, in 10²¹ V/m², and η its asymmetry. C_Q is the size of eQVzz/h, for ¹¹⁵In, which has spin 9/2 and Q = +772 mb (Stone, IAEA, INDC(NDS)-0833, 2021). A site's number counts its element's sites in the structure's order. None is given as a value, since a gradient at In didn't settle.", "At In1, Vzz = −7.58 along c (along its bonds to In and Zr) and η = 0, so ¹¹⁵In has C_Q = 142 MHz and its highest NQR line at 23.6 MHz.", "The gradient at In2 didn't settle, since its Vzz of about −0.05 changes by 0.07 on a coarser mesh of k-points.", "By Löwdin's projections, In1's p orbital along the axis of Vzz holds 0.83 electrons, and the two across it 0.70 each on average. These counts move charge from anions to cations, so they compare only between sites with like neighbours, and to about 0.03 electron. In our tests an imbalance of under 0.2 electron followed the gradient poorly.", "Vzz at other sites: Zr +3.08, Pd1 −2.56, Pd2 −5.15, Pd3 −1.70.", "At another element's site that isn't called unsure, a coarser mesh of k-points may change the gradient by up to a quarter, or by 0.04 × 10²¹ V/m² where it is small."]}, "run_times": {"this_property": ["r²SCAN single point with electric field gradients (10 atoms, 2,312 k-points): 30 s on 16 vCPUs (Intel Xeon).", "r²SCAN single point with electric field gradients (10 atoms, 1,024 k-points): 67 s on 4 vCPUs (Intel Xeon).", "r²SCAN single point (10 atoms, 484 k-points): 41 s on 4 vCPUs (Intel Xeon).", "Together these used 15 vCPU-minutes."]}}